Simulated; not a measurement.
{"formula": "Y2Pd4SnGe3", "space_group": "P-4m2", "property": "electric field gradients and quadrupole couplings", "method": {"name": "r²SCAN", "program": "our DFT code", "known_error": "In our tests on 74 crystals, 83 quadrupole couplings of various elements lay typically 10% from the measured ones, and within 25% four times in five, though small ones can be far off."}, "notes": ["The gradients are for atoms at rest. Vzz is the tensor's principal value of largest size. A coupling is the size of eQVzz/h, for the isotope's tabulated quadrupole moment Q (Stone, IAEA, INDC(NDS)-0833, 2021). A site's number counts its element's sites in the structure's order.", "Spin–orbit coupling is left out, which can move the gradients at and beside Sn. In our tests it moved some heavy elements' by next to nothing, and Bi's in Bi₂Se₃ by over half."], "caution": "Some of these results are doubtful; see the notes after them.", "values": {"sites": {"Y": {"Vzz_1e21_V_per_m2": 2.97, "asymmetry": 0.27}, "Pd1": {"Vzz_1e21_V_per_m2": 1.02, "asymmetry": 0.0, "isotope": "105Pd", "quadrupole_coupling_size_MHz": 16.2, "highest_NQR_line_MHz": 4.87}, "Pd2": {"Vzz_1e21_V_per_m2": 0.55, "asymmetry": 0.0, "isotope": "105Pd", "quadrupole_coupling_size_MHz": 8.72, "highest_NQR_line_MHz": 2.62}, "Pd3": {"Vzz_1e21_V_per_m2": -2.89, "asymmetry": 0.23, "isotope": "105Pd", "quadrupole_coupling_size_MHz": 46.1, "highest_NQR_line_MHz": 13.7}, "Sn": {"Vzz_1e21_V_per_m2": -13.3, "asymmetry": 0.0}, "Ge1": {"Vzz_1e21_V_per_m2": -5.5, "asymmetry": 0.0, "Vzz_axis": "along c", "isotope": "73Ge", "quadrupole_coupling_size_MHz": 26.1, "highest_NQR_line_MHz": 4.35}, "Ge2": {"Vzz_1e21_V_per_m2": -1.33, "asymmetry": 0.3, "Vzz_axis": "along c (towards a neighbouring Pd)", "isotope": "73Ge", "quadrupole_coupling_size_MHz": 6.32, "highest_NQR_line_MHz": 1.05}}}, "structure": {"cell": {"a": 4.183, "c": 10.882}, "sites": [["Y", "2g", 0, 0.5, 0.2333], ["Pd", "1a", 0, 0, 0], ["Pd", "1b", 0.5, 0.5, 0], ["Pd", "2g", 0, 0.5, 0.6486], ["Sn", "1c", 0.5, 0.5, 0.5], ["Ge", "1d", 0, 0, 0.5], ["Ge", "2g", 0, 0.5, 0.8707]], "relaxed_in": "r²SCAN", "starting_structure": "a calculated one from the Alexandria database"}, "ground_state": {"method": "r²SCAN", "program": "our DFT code", "energy_above_hull_meV_per_atom": 52, "magnetic_order": "none"}, "notes_on_the_results": {"notes": ["By Löwdin's projections, Ge1's p orbital along the axis of Vzz holds 1.11 electrons, and the two across it 0.91 each on average; Ge2's p orbital along the axis of Vzz holds 1.02 electrons, and the two across it 1.05 each on average. These counts move charge from anions to cations, so they compare only between sites with like neighbours, and to about 0.03 electron. In our tests such counts followed large changes of a gradient, but not always those of about 10%.", "The gradient at Pd1, Pd2 and Pd3 is what is left of large parts that cancel. In our repeats of gradients over 0.3 × 10²¹ V/m² that passed our other checks, our DFT code's and VASP's sizes differed by over a quarter at 3 of 36 sites of Pd and 12 of 55 of Pt.", "At Y, Pd1, Pd2, Pd3 and Sn, a coarser mesh of k-points may change the gradient by up to a quarter, or by 0.04 × 10²¹ V/m² where it is small."]}, "run_times": {"this_property": ["Our DFT code, r²SCAN single point with electric field gradients (10 atoms, 2,000 k-points): 26 s on 16 vCPUs (AMD EPYC).", "Our DFT code, r²SCAN single point with electric field gradients (10 atoms, 968 k-points): 52 s on 4 vCPUs (AMD EPYC).", "Our DFT code, r²SCAN single point (10 atoms, 432 k-points): 29 s on 4 vCPUs (AMD EPYC).", "Together these used 12 vCPU-minutes."]}}